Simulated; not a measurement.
{"formula": "CeCrSbO6", "space_group": "P-31c", "property": "orbital make-up of the electronic states", "method": {"name": "r²SCAN+U (U = 1 eV on Ce and 1 eV on Cr), with Löwdin's projections of the states", "program": "dft", "known_error": "We haven't tested it with a U on an f shell, and without a U another choice of orbitals often changes a share by 10 to 60% of itself, and typically moves a centre by 0.1 eV, or by 0.3 for an early metal's d and 0.7 for a metal's p."}, "notes": ["The DFT code projects the states on free atoms' orbitals, made orthogonal by Löwdin's method, and our own script averages over energy, so counts and shares are approximate.", "A shell's centre is the mean energy of the middle 80% of its filled states, over all its element's atoms, and its marks are the means around their 10% and 90% points. Its count includes its share of the bonds, so a formally empty shell has one too.", "What a shell has below the lowest energy that is counted, as in the 2s bands of N, O and F, is left out, so its count can be short.", "Energies are from the valence-band top, and states are counted down to −12 eV, or −17 for Sb 5s. A shell may have gaps between its marks, so its centre is a mean and needn't be a level. Weight in a distant band can pull a mark far out, and the centre too.", "The U lowers the filled states of the shell that it acts on and raises the empty ones, so these figures depend on its size.", "The shares of the highest filled and the lowest empty state are means over any states that are degenerate with them. Those within 0.3 eV can differ, since a flatter band nearby can outweigh that state.", "The rest of the states lies in shells that aren't named, such as most elements' outer s, or in no orbital, as between the atoms. Most metals' empty p shells aren't projected on, so their neighbours' counts and shares take in part of that weight.", "The d shell of Ce is wide enough to take in part of the neighbours' states, so its weight in the filled states can be too high.", "These states are calculated without spin–orbit coupling, which would split Ce 4f and Sb 5p.", "The remaining notes are on the crystal's structure and ground state.", "In our tests on oxides, the gap in r²SCAN with a U missed measured ones by 0.5 eV on average, and was about as often too wide as too narrow.", "r²SCAN+U can choose the wrong magnetic order, or give one to a crystal that really has none."], "values": {"filled_shells": {"Ce 5d": {"electrons_per_atom": 1.3, "centre_eV": -3.82, "lower_mark_eV": -5.9, "upper_mark_eV": -1.7}, "Ce 4f": {"electrons_per_atom": 0.8, "centre_eV": -2.11, "lower_mark_eV": -4.1, "upper_mark_eV": -0.4}, "Cr 3d": {"electrons_per_atom": 4.0, "centre_eV": -1.99, "lower_mark_eV": -5.0, "upper_mark_eV": -0.2}, "Sb 5s": {"electrons_per_atom": 0.7, "centre_eV": -8.3, "lower_mark_eV": -10.5, "upper_mark_eV": -6.2}, "Sb 5p": {"electrons_per_atom": 1.0, "centre_eV": -5.24, "lower_mark_eV": -5.8, "upper_mark_eV": -3.3}, "O 2p": {"electrons_per_atom": 4.9, "centre_eV": -3.04, "lower_mark_eV": -5.5, "upper_mark_eV": -1.4}}, "shares_within_0.3_eV_of_the_valence_band_top_percent": {"Cr 3d": 57, "O 2p": 33, "Ce 4f": 5, "Ce 5d": 1, "Sb 5p": 1, "Sb 5s": 1, "the rest": 2}, "shares_within_0.3_eV_of_the_conduction_band_bottom_percent": {"Ce 4f": 97, "O 2p": 2}, "shares_of_the_highest_filled_state_percent": {"Cr 3d": 55, "O 2p": 39, "Ce 5d": 2, "Ce 4f": 2, "the rest": 2}, "shares_of_the_lowest_empty_state_percent": {"Ce 4f": 99}}, "structure": {"cell": {"a": 5.162, "c": 9.775}, "sites": [["Ce", "2b", 0, 0, 0], ["Cr", "2c", "1/3", "2/3", 0.25], ["Sb", "2d", "2/3", "1/3", 0.25], ["O", "12i", 0, 0.3572, 0.639]], "relaxed_in": "r²SCAN+U (U = 1 eV on Ce and 1 eV on Cr)", "starting_structure": "a calculated one from the Alexandria database"}, "ground_state": {"method": "r²SCAN+U", "program": "dft", "energy_above_hull_meV_per_atom": 40, "magnetic_order": "antiferromagnetic"}, "run_times": {"this_property": ["r²SCAN+U single point with density of states (36 atoms, 45 k-points, 462-point k-mesh for the density of states, spin-polarised): 8.2 min on 16 vCPUs (Intel Xeon)."]}}